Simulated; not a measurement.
{"formula": "Co5RuAl6", "space_group": "Cmmm", "property": "Bader charges", "method": {"name": "r²SCAN, with Bader's analysis of the density", "program": "our DFT code", "known_error": "In our tests on over 100 crystals, our DFT code's and VASP's mean charges of an element differed by 0.01 e in the median, and by about 0.3 e at most, in perchlorates, where our DFT code's match a calculation with all the electrons."}, "notes": ["Sites are numbered by element in the order of the structure's list, and are given only where an element's atoms differ by 0.05 e or more.", "A Bader charge is not an oxidation state: in a salt it's usually smaller, and in an alloy it also counts how the atoms share the space.", "Our own script averages the atoms' charges, and gives any maximum of the density on a bond between two like atoms of a non-metal or metalloid to those atoms.", "Electrons between the atoms, as in an electride, count as an atom's unless the density has a maximum there."], "caution": "The crystal's structure or ground state is in some doubt; see the notes after the results.", "structure": {"cell": {"a": 4.027, "b": 12.085, "c": 5.762}, "sites": [["Co", "2a", 0, 0, 0], ["Co", "4i", 0, 0.3324, 0], ["Co", "4j", 0, 0.331, 0.5], ["Ru", "2d", 0, 0, 0.5], ["Al", "4l", 0, 0.5, 0.2453], ["Al", "8n", 0, 0.1685, 0.249]], "relaxed_in": "r²SCAN", "starting_structure": "a calculated one from the Alexandria database"}, "values": {"mean_charges_e": {"Co": -1.84, "Ru": -2.99, "Al": 2.03}, "charges_of_unlike_sites_e": {"Co1": -1.79, "Co2": -1.99, "Co3": -1.73}, "mean_basin_volumes_Å3": {"Co": 17.4, "Ru": 23.5, "Al": 5.0}}, "ground_state": {"method": "r²SCAN", "program": "our DFT code", "energy_above_hull_meV_per_atom": 0, "magnetic_order": "antiferromagnetic", "kind_of_order_is_decided_in_this_method": false}, "notes_on_the_results": {"notes": ["The remaining notes are on the crystal's structure and ground state.", "The magnetic order is undecided, since the lowest states are too close to rank with confidence. DFT often gives a metal weak moments that the real one lacks, so this one's may not be real."]}, "run_times": {"this_property": ["Our DFT code, r²SCAN single point with Bader charges (12 atoms, 576 k-points, spin-polarised): 72 s on 16 vCPUs (AMD EPYC)."]}}